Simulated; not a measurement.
{"series": "decomposition of an adsorbed fragment, as the site changes (reaction: SiH₂Cl* → SiHCl* + H*; crystal: Si; face: (001)-2×1; cover of the other sites: none; other atom's group: Cl)", "what_changes": "the site", "about": "These values are gathered from the members' own records, and the series may have further members that aren't given here. A pair of members is compared in the methods that have both. The methods disagree on it if two put it in opposite orders, each by more than any stated margin, and it's otherwise too close to tell if one is within that margin. Signs are counted likewise. A percentage is null where the mean size is within the margin. Agreement between methods doesn't show that they're right.", "quantities": [{"quantity": "the barrier from the lowest earlier minimum on the surface to the saddle, in eV", "methods_and_checks": ["Plane-wave PAW DFT on slabs in the DFT code, with no zero-point terms. A learned potential proposed the structures, r²SCAN+rVV10 converged them, and any other method is a single point on those. This sort of step missed our check against measurements. Against a barrier that we estimated from the measured lifetime of SiH₃ on Si(001) and an assumed prefactor, with zero-point terms added and the lowest of our mechanisms, r²SCAN+rVV10 was 0.34 eV too low (36% of its size). On the same structures the error was 0.34 eV (37%) in HSE06-D3(BJ), 0.53 eV (56%) in rev-vdW-DF2, 0.40 eV (43%) in RPBE. RPBE has no dispersion term, so can put a state that dispersion binds, as it does a large adsorbed molecule, far too high. The methods' agreement is therefore also counted without it."], "members": [{"member": "at neighbouring atoms of two dimers in one row (Si–SiH₂Cl and Si–Cl)", "note": "Its own record lists a doubt. In one of its states a bare dimer is flat, and the methods disagree on what that costs.", "r²SCAN+rVV10": 0.67, "HSE06-D3(BJ)": 0.69, "rev-vdW-DF2": 0.47, "RPBE": 0.62}, {"member": "at the two atoms of one dimer (Si–SiH₂Cl and Si–Cl)", "note": "Its own record lists a doubt. In one of its states a bare dimer is flat, and the methods disagree on what that costs.", "r²SCAN+rVV10": 0.96, "HSE06-D3(BJ)": 1.09, "rev-vdW-DF2": 1.08, "RPBE": 1.16}], "agreement": {"margin": 0.03, "all methods but RPBE": {"on_each_member's_sign": {"agree": 2, "disagree": 0}, "on_each_pair's_order": {"agree": 1, "disagree": 0}}, "all methods": {"on_each_member's_sign": {"agree": 2, "disagree": 0}, "on_each_pair's_order": {"agree": 1, "disagree": 0}}, "HSE06-D3(BJ) against r²SCAN+rVV10": {"on_each_member's_sign": {"agree": 2, "disagree": 0}, "on_each_pair's_order": {"agree": 1, "disagree": 0}, "mean_difference": 0.075, "mean_absolute_difference_as_percent_of_the_mean_size": 9.2, "mean_absolute_difference_in_changes_between_members_as_percent_of_their_mean_size": 37.9}, "rev-vdW-DF2 against r²SCAN+rVV10": {"on_each_member's_sign": {"agree": 2, "disagree": 0}, "on_each_pair's_order": {"agree": 1, "disagree": 0}, "mean_difference": -0.04, "mean_absolute_difference_as_percent_of_the_mean_size": 19.6, "mean_absolute_difference_in_changes_between_members_as_percent_of_their_mean_size": 110.3}, "RPBE against r²SCAN+rVV10": {"on_each_member's_sign": {"agree": 2, "disagree": 0}, "on_each_pair's_order": {"agree": 1, "disagree": 0}, "mean_difference": 0.075, "mean_absolute_difference_as_percent_of_the_mean_size": 15.3, "mean_absolute_difference_in_changes_between_members_as_percent_of_their_mean_size": 86.2}}}, {"quantity": "the largest rise on the whole way from the reactants to the products, any desorption included, in eV", "methods_and_checks": ["Plane-wave PAW DFT on slabs in the DFT code, with no zero-point terms. A learned potential proposed the structures, r²SCAN+rVV10 converged them, and any other method is a single point on those. This sort of step missed our check against measurements. Against a barrier that we estimated from the measured lifetime of SiH₃ on Si(001) and an assumed prefactor, with zero-point terms added and the lowest of our mechanisms, r²SCAN+rVV10 was 0.34 eV too low (36% of its size). On the same structures the error was 0.34 eV (37%) in HSE06-D3(BJ), 0.53 eV (56%) in rev-vdW-DF2, 0.40 eV (43%) in RPBE. RPBE has no dispersion term, so can put a state that dispersion binds, as it does a large adsorbed molecule, far too high. The methods' agreement is therefore also counted without it."], "members": [{"member": "at neighbouring atoms of two dimers in one row (Si–SiH₂Cl and Si–Cl)", "note": "Its own record lists a doubt. In one of its states a bare dimer is flat, and the methods disagree on what that costs.", "r²SCAN+rVV10": 0.67, "HSE06-D3(BJ)": 0.69, "rev-vdW-DF2": 0.47, "RPBE": 0.62}, {"member": "at the two atoms of one dimer (Si–SiH₂Cl and Si–Cl)", "note": "Its own record lists a doubt. In one of its states a bare dimer is flat, and the methods disagree on what that costs.", "r²SCAN+rVV10": 0.96, "HSE06-D3(BJ)": 1.09, "rev-vdW-DF2": 1.08, "RPBE": 1.16}], "agreement": {"margin": 0.03, "all methods but RPBE": {"on_each_member's_sign": {"agree": 2, "disagree": 0}, "on_each_pair's_order": {"agree": 1, "disagree": 0}}, "all methods": {"on_each_member's_sign": {"agree": 2, "disagree": 0}, "on_each_pair's_order": {"agree": 1, "disagree": 0}}, "HSE06-D3(BJ) against r²SCAN+rVV10": {"on_each_member's_sign": {"agree": 2, "disagree": 0}, "on_each_pair's_order": {"agree": 1, "disagree": 0}, "mean_difference": 0.075, "mean_absolute_difference_as_percent_of_the_mean_size": 9.2, "mean_absolute_difference_in_changes_between_members_as_percent_of_their_mean_size": 37.9}, "rev-vdW-DF2 against r²SCAN+rVV10": {"on_each_member's_sign": {"agree": 2, "disagree": 0}, "on_each_pair's_order": {"agree": 1, "disagree": 0}, "mean_difference": -0.04, "mean_absolute_difference_as_percent_of_the_mean_size": 19.6, "mean_absolute_difference_in_changes_between_members_as_percent_of_their_mean_size": 110.3}, "RPBE against r²SCAN+rVV10": {"on_each_member's_sign": {"agree": 2, "disagree": 0}, "on_each_pair's_order": {"agree": 1, "disagree": 0}, "mean_difference": 0.075, "mean_absolute_difference_as_percent_of_the_mean_size": 15.3, "mean_absolute_difference_in_changes_between_members_as_percent_of_their_mean_size": 86.2}}}, {"quantity": "the reaction energy, in eV", "methods_and_checks": ["Plane-wave PAW DFT on slabs in the DFT code, with no zero-point terms. A learned potential proposed the structures, r²SCAN+rVV10 converged them, and any other method is a single point on those. This sort of step missed our check against measurements. Against a barrier that we estimated from the measured lifetime of SiH₃ on Si(001) and an assumed prefactor, with zero-point terms added and the lowest of our mechanisms, r²SCAN+rVV10 was 0.34 eV too low (36% of its size). On the same structures the error was 0.34 eV (37%) in HSE06-D3(BJ), 0.53 eV (56%) in rev-vdW-DF2, 0.40 eV (43%) in RPBE. RPBE has no dispersion term, so can put a state that dispersion binds, as it does a large adsorbed molecule, far too high. The methods' agreement is therefore also counted without it."], "members": [{"member": "at neighbouring atoms of two dimers in one row (Si–SiH₂Cl and Si–Cl)", "note": "Its own record lists a doubt. In one of its states a bare dimer is flat, and the methods disagree on what that costs.", "r²SCAN+rVV10": -1.03, "HSE06-D3(BJ)": -0.93, "rev-vdW-DF2": -0.75, "RPBE": -0.75}, {"member": "at the two atoms of one dimer (Si–SiH₂Cl and Si–Cl)", "note": "Its own record lists a doubt. In one of its states a bare dimer is flat, and the methods disagree on what that costs.", "r²SCAN+rVV10": -0.91, "HSE06-D3(BJ)": -0.83, "rev-vdW-DF2": -0.76, "RPBE": -0.81}], "agreement": {"margin": 0.03, "all methods but RPBE": {"on_each_member's_sign": {"agree": 2, "disagree": 0}, "on_each_pair's_order": {"agree": 0, "disagree": 0, "too_close_to_tell": 1}}, "all methods": {"on_each_member's_sign": {"agree": 2, "disagree": 0}, "on_each_pair's_order": {"agree": 0, "disagree": 1}}, "HSE06-D3(BJ) against r²SCAN+rVV10": {"on_each_member's_sign": {"agree": 2, "disagree": 0}, "on_each_pair's_order": {"agree": 1, "disagree": 0}, "mean_difference": 0.09, "mean_absolute_difference_as_percent_of_the_mean_size": 9.3, "mean_absolute_difference_in_changes_between_members_as_percent_of_their_mean_size": 16.7}, "rev-vdW-DF2 against r²SCAN+rVV10": {"on_each_member's_sign": {"agree": 2, "disagree": 0}, "on_each_pair's_order": {"agree": 0, "disagree": 0, "too_close_to_tell": 1}, "mean_difference": 0.215, "mean_absolute_difference_as_percent_of_the_mean_size": 22.2, "mean_absolute_difference_in_changes_between_members_as_percent_of_their_mean_size": 108.3}, "RPBE against r²SCAN+rVV10": {"on_each_member's_sign": {"agree": 2, "disagree": 0}, "on_each_pair's_order": {"agree": 0, "disagree": 1}, "mean_difference": 0.19, "mean_absolute_difference_as_percent_of_the_mean_size": 19.6, "mean_absolute_difference_in_changes_between_members_as_percent_of_their_mean_size": 150.0}}}]}